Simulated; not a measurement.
{"formula": "RbGaZrCl6", "space_group": "P-31c", "property": "spin–orbit splittings at the band edges", "method": {"name": "r²SCAN with spin–orbit coupling", "program": "dft", "known_error": "In our tests on 11 semiconductors with no atom heavier than tellurium, r²SCAN's split-off energies were typically 5% under the measured ones (in Carrier and Wei, arXiv:cond-mat/0403409), while its gaps are usually too narrow, and its spin splittings have had only one test against measurement (Sakano et al., arXiv:1205.3005)."}, "notes": ["The bands, and so the gap, were made self-consistent with spin–orbit coupling, with no atom moved.", "The crystal has an inversion, which with time reversal keeps every level twofold, so no band's spins are split.", "The remaining notes are on the crystal's structure and ground state.", "The gap of a halide in r²SCAN+rVV10 is typically 25 to 35% too narrow, by our tests."], "values": {"r²SCAN_gap_without_the_coupling_eV": 2.98, "r²SCAN_gap_with_the_coupling_eV": 2.94, "valence_top_at": "H", "conduction_bottom_at": "Γ", "valence_spin_splitting_meV": 0, "valence_spin_splitting_coefficient_α_eV_Å": 0, "conduction_spin_splitting_meV": 0, "conduction_spin_splitting_coefficient_α_eV_Å": 0}, "structure": {"cell": {"a": 7.272, "c": 12.571}, "sites": [["Rb", "2b", 0, 0, 0], ["Ga", "2c", "1/3", "2/3", 0.25], ["Zr", "2d", "2/3", "1/3", 0.25], ["Cl", "12i", 0.0472, 0.3962, 0.6366]], "relaxed_in": "r²SCAN+rVV10", "starting_structure": "a calculated one from the Alexandria database"}, "ground_state": {"method": "r²SCAN+rVV10", "program": "dft", "energy_above_hull_meV_per_atom": 72, "magnetic_order": "none"}, "notes_on_the_results": {"notes": ["Without the coupling, neither edge is a threefold level that lies clear of the other bands, so no split-off energy is given."]}, "run_times": {"this_property": ["r²SCAN single point, 2 runs (18 atoms): 13 s (75 k-points) and 16 s (32 k-points) on 4 vCPUs (Intel Xeon).", "r²SCAN single point with band energies, 2 runs (18 atoms, 32 k-points): 12 s (bands at 25 k-points) and 13 s (bands at 30 k-points) on 16 vCPUs (Intel Xeon).", "r²SCAN+SOC single point with band energies (18 atoms, 32 k-points, with a search for the band edges over many further k-points): 11 s on 16 vCPUs (AMD EPYC).", "Together these used 12 vCPU-minutes."]}}